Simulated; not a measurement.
{"formula": "Y2ScIn", "space_group": "P2_1/m", "property": "Bader charges", "method": {"name": "r²SCAN, with Bader's analysis of the density", "program": "our DFT code", "known_error": "In our tests on over 100 crystals, our DFT code's and VASP's mean charges of an element differed by 0.01 e in the median, and by about 0.3 e at most, in perchlorates, where our DFT code's match a calculation with all the electrons."}, "notes": ["Sites are numbered by element in the order of the structure's list, and are given only where an element's atoms differ by 0.05 e or more.", "A Bader charge is not an oxidation state: in a salt it's usually smaller, and in an alloy it also counts how the atoms share the space.", "Our own script averages the atoms' charges, and gives any maximum of the density on a bond between two like atoms of a non-metal or metalloid to those atoms.", "Electrons between the atoms, as in an electride, count as an atom's unless the density has a maximum there."], "caution": "The crystal's structure or ground state is in some doubt; see the notes after the results.", "structure": {"cell": {"a": 6.607, "b": 5.246, "c": 6.577, "beta": 101}, "sites": [["Y", "2e", 0.0683, 0.25, 0.3342], ["Y", "2e", 0.2952, 0.25, 0.8682], ["Sc", "2e", 0.5852, 0.25, 0.4186], ["In", "2e", 0.7716, 0.25, 0.8687]], "relaxed_in": "r²SCAN", "starting_structure": "a calculated one from the Alexandria database"}, "values": {"mean_charges_e": {"Y": 1.12, "Sc": 0.09, "In": -2.33}, "charges_of_unlike_sites_e": {"Y1": 1.05, "Y2": 1.19}, "mean_basin_volumes_Å3": {"Y": 21.7, "Sc": 25.3, "In": 43.2}}, "ground_state": {"method": "r²SCAN", "program": "our DFT code", "energy_above_hull_meV_per_atom": 43, "magnetic_order": "antiferromagnetic"}, "notes_on_the_results": {"notes": ["The remaining notes are on the crystal's structure and ground state.", "DFT often gives a metal weak moments that the real one lacks, so this one's may not be real."]}, "run_times": {"this_property": ["Our DFT code, r²SCAN single point with Bader charges (16 atoms, 210 k-points, spin-polarised): 2.7 min on 16 vCPUs (AMD EPYC)."]}}